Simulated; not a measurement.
{"formula": "Co2FeGe", "space_group": "Fm-3m", "property": "relaxed structure and ground state", "method": {"name": "HSEsol", "program": "dft", "in_general": "The crystal is relaxed with density functional theory in a plane-wave PAW code, using HSEsol, a hybrid of PBEsol with a quarter of exact exchange at short range, with spin. DFT starts from a learned potential's guess (PET-MAD or PET-OMat) where that lies near the starting structure, and from the starting structure too where the guess goes far. A few collinear magnetic orders are tried wherever a moment survives, and the relaxation keeps the starting symmetry unless such an order lowers it. All this is at 0 K, for perfectly ordered crystals, without zero-point energy, spin–orbit coupling, a Hubbard U or long-range dispersion forces. Here r²SCAN relaxes each crystal first and searches its magnetic orders. HSEsol then relaxes it again on a coarser k-mesh, and its energy is corrected to the usual mesh by the change that r²SCAN shows between the two. In HSE06, where we tested it, that leaves an error of about 2 meV per atom in an insulator, and up to 20 in a metal. Where both functionals give a crystal no moments and a gap of over 0.15 eV, and r²SCAN shows that the coarser mesh displaces its structure, that is corrected in the same way.", "caveats": ["In a magnetic alloy or element, HSEsol has several states of the d orbitals, and one of lower symmetry may lie below this one. In our tests in HSE06 one did in four of eight such metals, by 0.04 to 0.21 eV per atom. Opposed spins can themselves lower the symmetry and reach such a state, so the difference between the two orders may be off by as much.", "The hcp Co that was compared keeps the crystal's symmetry. In our tests in HSE06, a state of its d orbitals with lower symmetry lay up to 0.11 eV per atom below that, though still above fcc Co.", "HSEsol keeps HSE06's screening length, which HSE06's authors chose partly by its agreement with 13 solids' measured band gaps."]}, "notes": ["In a magnetic alloy or element, HSEsol has several states of the d orbitals, and one of lower symmetry may lie below this one. In our tests in HSE06 one did in four of eight such metals, by 0.04 to 0.21 eV per atom. Opposed spins can themselves lower the symmetry and reach such a state, so the difference between the two orders may be off by as much.", "HSEsol began from r²SCAN's result, and ran on a coarser k-mesh. Its energy is corrected to the usual mesh by the change that r²SCAN shows between the two, which in a metal leaves it uncertain by 5 to 20 meV per atom.", "The hcp Co that was compared keeps the crystal's symmetry. In our tests in HSE06, a state of its d orbitals with lower symmetry lay up to 0.11 eV per atom below that, though still above fcc Co."], "values": {"volume_Å3_per_atom": 11.32, "density_g_per_cm3": 9.03, "formation_energy_eV_per_atom": -0.335, "band_gap_eV": 0.0, "magnetic_order": "ferromagnetic", "net_spin_moment_μB_per_formula_unit": 6.0, "largest_atomic_spin_moment_μB": 3.28}, "structure": {"cell": {"a": 5.658}, "sites": [["Co", "8c", 0.25, 0.25, 0.25], ["Fe", "4a", 0, 0, 0], ["Ge", "4b", 0.5, 0.5, 0.5]], "relaxed_in": "HSEsol", "starting_structure": "a calculated one from the Materials Project", "before_relaxation": {"space_group": "Fm-3m", "cell": {"a": 5.703}, "sites": [["Co", "8c", 0.25, 0.25, 0.25], ["Fe", "4a", 0, 0, 0], ["Ge", "4b", 0.5, 0.5, 0.5]]}}, "notes_on_the_results": {"notes": ["Relaxed Co₂FeGe: space group Fm-3m, 4 atoms in the primitive cell, 11.32 Å³ per atom, 9.03 g/cm³", "Neighbours: Co has 4 Fe at 2.45 Å, 4 Ge at 2.45 Å and 6 Co at 2.83 Å. Fe has 8 Co at 2.45 Å and 6 Ge at 2.83 Å. Ge has 8 Co at 2.45 Å and 6 Fe at 2.83 Å.", "Formation energy: −0.335 eV per atom, from ferromagnetic fcc Co (space group Fm-3m; HSEsol puts this form 172 meV per atom lower than hcp Co), ferromagnetic bcc Fe (space group Im-3m) and Ge (space group Fd-3m).", "Magnetism: ferromagnetic, with a net moment of 6.00 μB per formula unit (μ₀M = 1.544 T). The moments within atomic spheres, whose radii are about 0.4 of each atom's shortest bond and so grow with it, are Co 1.57, Fe 3.28, Ge −0.04 μB. r²SCAN searched the magnetic orders from nine collinear starts, and its best with opposed spins was then relaxed in HSEsol too. In HSEsol that lies 213 meV per Co or Fe atom above parallel spins, give or take 27 on these k-meshes. In r²SCAN itself, the best order with opposed spins lies 178 meV per Co or Fe atom above parallel spins.", "r²SCAN had relaxed the crystal to 11.59 Å³ per atom.", "Band gap (HSEsol): none, so it is a metal."]}, "run_times": {"this_calculation": ["r²SCAN single point, 13 runs: from 3 s (4 atoms, 9×9×9 k-mesh, light settings) to 60 s (16 atoms, 216 k-points, spin-polarised, light settings) on 4 vCPUs, summing to 2.4 min.", "r²SCAN single point (16 atoms, 490 k-points, spin-polarised): 15 s on 16 vCPUs (AMD EPYC).", "r²SCAN relaxation, 3 runs (spin-polarised): from 9 s (4 atoms, 9×9×9 k-mesh, 4 steps) to 47 s (4 atoms, 17×17×17 k-mesh, 5 steps) on 4 vCPUs (Intel Xeon), summing to 77 s.", "r²SCAN relaxation (8 atoms, 500 k-points, spin-polarised, 6 steps): 7 s on 16 vCPUs (AMD EPYC).", "r²SCAN relaxation (16 atoms, 210 k-points, spin-polarised, 7 steps): 5 s on one H100 GPU.", "r²SCAN single point, 3 runs (spin-polarised, light settings): from 16 s (4 atoms, 9×9×9 k-mesh) to 4.7 min (8 atoms, 432 k-points) on 4 vCPUs, summing to 6.0 min.", "HSEsol single point, 6 runs (spin-polarised): from 34 s (4 atoms, 8×8×8 k-mesh) to 2.5 min (8 atoms, 256 k-points) on 16 vCPUs, summing to 8.4 min.", "HSEsol relaxation, 2 runs (spin-polarised, 4 steps): 1.9 min (4 atoms, 8×8×8 k-mesh) and 6.2 min (8 atoms, 256 k-points) on 16 vCPUs (AMD EPYC).", "Together these used 5.1 vCPU-hours and 5 s of an H100."]}}